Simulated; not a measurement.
{"formula": "ZnInGeAs3", "space_group": "Cm", "property": "quasiparticle band gap", "method": {"name": "G₀W₀ from HSE06, without phonons or spin–orbit coupling", "program": "dft", "known_error": "In our tests on six crystals whose gaps in r²SCAN are too narrow to start from, G₀W₀ from HSE06 without spin–orbit coupling was 0.1 to 0.5 eV wider than the measured gap."}, "notes": ["Spin–orbit coupling on In can narrow the gap by tenths of an eV or more where its p or d states form a band edge, above all a degenerate one.", "The DFT code gives the quasiparticle levels, and our own scripts extrapolate them in plane waves and k-points and interpolate them onto a denser mesh of k-points."], "caution": "The crystal's structure or ground state is in some doubt; see the notes after the results.", "values": {"band_gap_eV": 0.42, "gap_type": "direct", "valence_top_at": "Γ", "conduction_bottom_at": "Γ", "least_direct_gap_eV": 0.42, "numerical_error_eV": 0.06, "quasiparticle_weight_at_valence_top": 0.75, "quasiparticle_weight_at_conduction_bottom": 0.76, "gap_between_the_same_states_in_HSE06_eV": 0.31, "gap_between_the_same_states_with_bare_exchange_eV": 4.7, "band_gap_with_spin_orbit_eV": null}, "structure": {"cell": {"a": 13.531, "b": 4.082, "c": 5.804, "beta": 115.29}, "sites": [["Zn", "2a", 0, 0, 0], ["In", "2a", 0.3321, 0, 0.3172], ["Ge", "2a", 0.662, 0, 0.6373], ["As", "2a", 0.1545, 0, 0.8793], ["As", "2a", 0.5065, 0, 0.229], ["As", "2a", 0.8328, 0, 0.5982]], "relaxed_in": "r²SCAN+rVV10", "starting_structure": "a calculated one from the Alexandria database"}, "ground_state": {"method": "r²SCAN+rVV10", "program": "dft", "energy_above_hull_meV_per_atom": 26, "band_gap_eV": 0.0, "magnetic_order": "none"}, "notes_on_the_results": {"notes": ["On 240 k-points, with the screening and the empty bands cut off at 100 eV, G₀W₀'s gap is an unconverged 0.50 eV. Extrapolating the mesh, from 72 and 240 points, changes that by +0.02 eV. Extrapolating the basis, by runs with harder PAW files and cutoffs of up to 260 eV on a coarser mesh, and by a remainder that is fitted to higher cutoffs in small cells, changes it by −0.10 eV. The numerical error is about ±0.06 eV, mostly from the basis.", "The gap with spin–orbit coupling isn't given. The coupling's effect is taken from r²SCAN's band edges, and without a hybrid the crystal has hardly any gap.", "The remaining notes are on the crystal's structure and ground state.", "The ground state's bands, in r²SCAN+rVV10, touch or overlap only slightly, and that functional can close a real gap."]}, "run_times": {"this_property": ["G₀W₀@HSE06 quasiparticle energies with their ground state, 5 runs (6 atoms): from 12 s (2×2×2 k-mesh, 404 bands, 105 eV screening cutoff) to 71 s (2×2×2 k-mesh, 1,430 bands, 260 eV screening cutoff) on 16 vCPUs (AMD EPYC), summing to 3.3 min.", "G₀W₀@HSE06 quasiparticle energies with their ground state (6 atoms, 2×2×2 k-mesh, 371 bands, 100 eV screening cutoff): 23 s on 4 vCPUs (AMD EPYC).", "G₀W₀@HSE06 quasiparticle energies with their ground state (6 atoms, 240 k-points, 371 bands, 100 eV screening cutoff): 72 s on 60 vCPUs (AMD EPYC).", "r²SCAN+rVV10 single point with band energies (6 atoms, 320 k-points, bands at 27 k-points): 17 s on 4 vCPUs (AMD EPYC).", "r²SCAN+rVV10 single point with band energies (6 atoms, 320 k-points, bands at 61 k-points): 10 s on 16 vCPUs (AMD EPYC).", "r²SCAN single point, 2 runs (6 atoms): 9 s (64 k-points) and 33 s (576 k-points) on 4 vCPUs.", "r²SCAN single point with band energies, 2 runs (6 atoms, 320 k-points): 16 s (bands at 414 k-points) and 26 s (bands at 1,353 k-points) on 16 vCPUs (AMD EPYC).", "r²SCAN single point with band energies (6 atoms, 320 k-points, bands at 15 k-points): 12 s on 4 vCPUs (AMD EPYC).", "Together these used 2.4 vCPU-hours."]}}